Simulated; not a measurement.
{"material": "amorphous Si₅₇Ge₂₀Y₁₃B₁₀ oxide", "family": "silicate glasses and oxynitrides", "design": {"base": "Si", "second": "Ge", "second_percent": 20, "third": "B", "third_percent": 10, "fourth": "Y", "fourth_percent": 13, "nitrogen": 0}, "nominal_atomic_percent": {"B": 3.47, "Ge": 6.93, "O": 65.34, "Si": 19.76, "Y": 4.51}, "method": "One cell of this glass, which learned potentials quenched from the melt and DFT then relaxed. One cell's values scatter about the glass's. Springs kept the hot anions from pairing. So fast a quench leaves more disorder than a real glass has, and the composition may really crystallise or unmix. VASP then calculated the cells in r²SCAN+rVV10 at one k-point, without spin. A cell counts as relaxed if no force is over 0.15 eV/Å. A learned potential proposes how the ions follow a strain or a field, and directions in which it slides are pinned. That can leave one cell's modulus a fifth too high. The moduli are Voigt's averages, an upper bound. Neighbours are counted within 1.32 times the cation's usual distance to its three nearest anions, and their means are over the cations. The mean bond length averages each kind of bond's median. The formation energy is from the elements' crystals and molecules, whose runs had their own cutoff and k-meshes, with no correction. The electrons' responses are plain r²SCAN's. The spectrum is of independent electrons on a finer mesh, with the empty bands raised by HSE06's shift. Tauc's line is fitted where α is 30,000 to 200,000 per cm, and no gap is given where it ends well below the cells' lowest transitions. The index is at 633 nm, from ε∞ in a finite field, with that spectrum's dispersion.", "check_against_measurements": {"summary": "Against measurements on dense films and bulk glasses of oxides and oxynitrides, this method's mean error, and its root-mean-square error in a change, were: density 1% low and 5% (45 cases); Young's modulus 18% low and 21% (29 cases); index 1% high and 3% (34 cases); dielectric constant κ 3% low and 37% (76 cases); Tauc gap 13% low and 23% (31 cases, and 1 with no value). Over amorphous materials of all sorts, they were 1% high and 2% for 50 bond lengths, and 1% high and 13% for 53 coordination numbers. No formation energy or thermal conductivity was compared.", "properties": {"density": {"bar": "met", "least_change_taken_as_resolved": "12%"}, "Young's modulus": {"bar": "missed, with an error in a change of 21% (23% among films), against a bar of 11% and 64% for predicting no change", "least_change_taken_as_resolved": "26%"}, "refractive index": {"bar": "missed, with an error in a change of 4.1% among films, against a bar of 3.5% and 19% for predicting no change", "least_change_taken_as_resolved": "7%"}, "dielectric constant κ": {"bar": "missed, with an error in a change of 37% (45% among films), against a bar of 15% and 90% for predicting no change", "least_change_taken_as_resolved": "57%"}, "Tauc gap": {"bar": "missed, with an error in a change of 23%, against a bar of 9% and 39% for predicting no change", "least_change_taken_as_resolved": "26%"}, "mean bond length": {"bar": "missed, with an error in a change of 2.7% among films, against a bar of 2% and 22% for predicting no change", "least_change_taken_as_resolved": "4%"}, "mean coordination number": {"bar": "missed, with an error in a change of 13% (15% among films), against a bar of 10% and 69% for predicting no change", "least_change_taken_as_resolved": "17%"}}}, "atoms_in_the_cell": {"B": 3, "Ge": 7, "O": 66, "Si": 20, "Y": 5}, "density_g_per_cm3": 3.054, "youngs_modulus_gpa": 65.944, "mean_coordination": 4.2, "mean_bond_length_angstrom": 1.754, "formation_energy_ev_per_atom": -2.801, "static_dielectric_constant": 5.482, "refractive_index": 1.589, "tauc_gap_ev": 6.356, "bulk_modulus_gpa": 37.565, "shear_modulus_gpa": 27.308, "electronic_dielectric_constant": 2.489, "hse06_gap_between_levels_at_gamma_ev": 5.862, "failures": [], "structure_from_the_learned_potential": {"cubic_cell_side_angstrom": 11.325, "positions_angstrom": {"B": [[9.354, 4.207, 1.657], [5.537, 5.864, 11.27], [9.726, 0.308, 2.847]], "Ge": [[5.118, 2.981, 4.447], [2.901, 4.615, 3.057], [6.939, 3.555, 0.323], [0.798, 10.711, 9.555], [6.169, 9.395, 3.16], [4.226, 8.285, 11.05], [10.619, 1.097, 0.258]], "O": [[6.993, 9.401, 1.654], [9.658, 1.662, 10.287], [8.453, 3.314, 1.167], [2.716, 5.264, 8.798], [3.002, 1.622, 8.391], [5.477, 9.479, 10.748], [10.218, 1.268, 6.184], [5.09, 6.994, 0.539], [4.86, 5.999, 7.559], [9.615, 0.87, 1.623], [8.984, 2.938, 4.738], [4.432, 3.805, 3.095], [4.179, 1.586, 4.862], [7.582, 0.953, 5.912], [4.877, 0.952, 9.98], [2.184, 4.495, 4.653], [8.591, 2.158, 8.009], [1.485, 1.573, 6.263], [8.719, 10.758, 7.568], [1.163, 4.36, 10.71], [3.274, 10.635, 5.62], [8.457, 8.17, 6.775], [1.033, 3.317, 8.28], [0.976, 6.522, 5.915], [0.358, 9.121, 5.369], [5.347, 4.009, 5.836], [0.486, 0.783, 8.573], [0.014, 1.921, 3.956], [0.142, 10.909, 11.229], [0.76, 2.014, 0.588], [6.543, 5.215, 0.594], [2.499, 10.984, 10.094], [6.924, 6.128, 5.958], [9.211, 6.865, 9.491], [4.056, 10.519, 8.109], [0.141, 5.736, 8.677], [10.098, 7.623, 2.659], [10.662, 4.126, 1.267], [8.962, 5.159, 2.552], [2.567, 8.067, 4.411], [3.224, 6.271, 2.663], [7.317, 3.035, 10.028], [9.222, 6.653, 4.801], [4.509, 6.346, 4.96], [5.363, 10.811, 3.874], [2.939, 8.922, 0.656], [9.21, 5.604, 7.22], [4.162, 0.452, 1.124], [5.04, 5.365, 10.09], [7.481, 9.182, 4.307], [6.617, 2.351, 3.815], [0.006, 5.517, 3.689], [2.611, 11.306, 3.345], [11.166, 3.971, 5.778], [5.154, 8.955, 6.425], [1.962, 3.9, 1.822], [10.655, 10.714, 3.243], [6.74, 0.271, 0.317], [8.136, 9.614, 10.554], [0.103, 9.303, 8.957], [4.912, 8.221, 3.141], [8.621, 0.507, 3.669], [2.476, 8.577, 6.941], [9.587, 4.174, 9.429], [3.805, 7.606, 9.465], [5.581, 2.576, 0.735]], "Si": [[1.547, 8.048, 5.689], [1.262, 4.668, 9.123], [8.805, 2.778, 9.476], [7.93, 1.738, 4.469], [0.751, 5.127, 5.076], [3.828, 7.248, 3.808], [5.396, 5.624, 6.094], [6.876, 9.984, 0.112], [3.664, 0.372, 9.137], [0.793, 3.652, 0.773], [4.085, 6.078, 8.971], [5.326, 1.056, 0.228], [1.501, 1.851, 7.813], [8.853, 0.939, 7.026], [8.426, 6.608, 6.248], [10.546, 2.592, 5.154], [3.748, 9.593, 6.811], [9.906, 6.197, 3.341], [9.841, 5.628, 8.739], [3.91, 0.089, 4.315]], "Y": [[7.025, 9.867, 6.292], [9.74, 8.939, 4.209], [2.324, 10.87, 1.148], [9.309, 8.902, 8.961], [0.917, 0.117, 4.846]]}}, "structure_relaxed_by_dft": {"cubic_cell_side_angstrom": 11.228, "positions_angstrom": {"B": [[9.304, 4.242, 1.601], [5.448, 5.894, 0.006], [10.223, 0.686, 3.073]], "Ge": [[5.238, 2.891, 4.384], [2.913, 4.465, 3.016], [6.841, 3.609, 0.293], [0.678, 10.704, 9.496], [6.089, 9.277, 3.202], [4.183, 8.314, 10.906], [10.479, 1.247, 0.255]], "O": [[6.921, 9.433, 1.711], [9.315, 1.535, 10.254], [8.409, 3.382, 1.037], [2.73, 5.419, 8.544], [2.884, 1.404, 7.968], [5.435, 9.513, 10.659], [10.075, 0.874, 6.27], [5.032, 7.058, 0.549], [5.041, 5.917, 7.506], [9.9, 1.314, 1.849], [8.996, 2.674, 4.966], [4.487, 3.716, 3.057], [4.178, 1.6, 4.885], [7.483, 0.66, 5.855], [4.705, 1.072, 9.836], [2.16, 4.31, 4.594], [8.39, 2.05, 7.908], [1.017, 1.792, 6.143], [8.407, 10.539, 7.769], [1.337, 4.663, 10.636], [3.193, 10.593, 5.679], [8.337, 8.02, 6.869], [1.162, 3.388, 8.289], [0.989, 6.36, 5.905], [0.236, 8.939, 5.251], [5.474, 3.927, 5.765], [0.364, 0.91, 8.545], [11.066, 1.584, 3.97], [0.057, 10.906, 11.175], [0.724, 2.209, 0.142], [6.436, 5.245, 0.683], [2.392, 10.954, 9.969], [6.923, 6.116, 5.695], [9.019, 6.64, 9.462], [4.081, 10.321, 8.099], [0.107, 5.762, 8.561], [10.01, 7.569, 2.469], [10.607, 4.251, 1.154], [8.922, 5.087, 2.606], [2.504, 7.963, 4.39], [3.164, 6.144, 2.635], [7.184, 3.191, 9.86], [9.254, 6.751, 4.739], [4.411, 6.194, 4.939], [5.314, 10.685, 3.946], [2.844, 8.89, 0.581], [9.118, 5.483, 7.1], [4.023, 0.49, 1.082], [4.939, 5.359, 10.066], [7.409, 9.028, 4.327], [6.704, 2.145, 3.768], [0.08, 5.527, 3.622], [2.61, 11.205, 3.383], [11.027, 3.89, 5.683], [4.976, 8.728, 6.297], [1.943, 3.718, 1.804], [10.998, 10.671, 3.038], [6.627, 0.381, 0.284], [8.119, 9.562, 10.607], [0.029, 9.298, 8.836], [4.831, 8.111, 3.123], [8.882, 0.345, 3.714], [2.3, 8.528, 6.906], [9.616, 3.983, 9.239], [3.92, 7.651, 9.276], [5.463, 2.643, 0.681]], "Si": [[1.443, 7.899, 5.64], [1.324, 4.818, 9.02], [8.638, 2.712, 9.356], [7.997, 1.498, 4.487], [0.745, 5.006, 5.006], [3.759, 7.121, 3.788], [5.446, 5.546, 5.993], [6.818, 9.994, 0.162], [3.569, 0.351, 8.985], [0.83, 3.766, 0.644], [4.152, 6.095, 8.842], [5.179, 1.121, 0.19], [1.368, 1.916, 7.729], [8.663, 0.724, 7.069], [8.407, 6.559, 6.139], [10.603, 2.314, 5.396], [3.65, 9.437, 6.8], [9.874, 6.207, 3.288], [9.724, 5.494, 8.628], [3.894, 0.105, 4.358]], "Y": [[6.892, 9.596, 6.354], [9.611, 9.107, 3.791], [2.175, 10.773, 1.211], [9.179, 8.712, 9.009], [0.975, 11.074, 4.906]]}}, "run_times": ["melt and quench on the learned potential PET-MAD-S 1.6 (with VASP's single points, to correct its pressure), 6 runs (101 atoms): 5,992 to 9,638 s each on 4 vCPUs (AMD EPYC).", "r²SCAN+rVV10 relaxation in VASP, 6 runs (101 atoms): 306 to 2,700 s each on 16 vCPUs (AMD EPYC).", "r²SCAN response to a field in VASP, 4 runs (101 atoms): 1,033 to 2,033 s each on 16 vCPUs (AMD EPYC, Intel Xeon).", "r²SCAN response to a field in VASP (again, by damped steps, as the Born charges had missed their sum rule), 3 runs (101 atoms): 2,103 to 2,533 s each on 16 vCPUs (AMD EPYC).", "r²SCAN+rVV10 force constants in VASP, 4 runs (101 atoms): 723 to 1,238 s each on 16 vCPUs (AMD EPYC).", "r²SCAN+rVV10 elastic constants in VASP, 6 runs (101 atoms): 1,068 to 3,556 s each on 16 vCPUs (AMD EPYC).", "HSE06 levels in VASP, 4 runs (101 atoms): 182 to 276 s each on 16 vCPUs (AMD EPYC).", "r²SCAN optical spectrum in VASP, 4 runs (101 atoms): 666 to 1,011 s each on 16 vCPUs (AMD EPYC, Intel Xeon)."]}